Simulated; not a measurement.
{"formula": "Sr2Ag3", "space_group": "Cmcm", "property": "plasma frequency and Fermi velocity", "method": {"name": "r²SCAN", "program": "The DFT code and BoltzTraP2 26.3.1", "known_error": "In our tests on 28 metals, its plasma frequencies missed the measured ones by 13% in the median and were mostly too high, most of all in the magnets Fe and FeSn, at 1.7 and 2.6 times the measured."}, "notes": ["BoltzTraP2 interpolated the bands from 1023 irreducible k-points. The sums over the Fermi surface are at 300 K, without spin–orbit coupling. The plasma frequency is Drude's, unscreened. All electrons are taken to have one mean free path λ, which isn't calculated. Correlations that make electrons heavier are left out."], "values": {"plasma_frequency_eV": 4.06, "rms_fermi_velocity_1e5_m_per_s": 6.39, "resistivity_times_mean_free_path_1e-16_ohm_m2": 20.2, "lowest_plasma_frequency_eV": 3.59, "highest_plasma_frequency_eV": 4.48, "resistivity_times_mean_free_path_along_best_axis_1e-16_ohm_m2": 16.5, "resistivity_times_mean_free_path_along_worst_axis_1e-16_ohm_m2": 27.1}, "structure": {"cell": {"a": 4.228, "b": 28.88, "c": 4.726}, "sites": [["Sr", "4c", 0, 0.0708, 0.25], ["Sr", "4c", 0, 0.797, 0.25], ["Ag", "4c", 0, 0.3822, 0.25], ["Ag", "4c", 0, 0.4765, 0.25], ["Ag", "4c", 0, 0.6711, 0.25]], "relaxed_in": "r²SCAN", "starting_structure": "a calculated one from the Alexandria database"}, "ground_state": {"method": "r²SCAN", "program": "dft", "energy_above_hull_meV_per_atom": 17, "magnetic_order": "none"}, "notes_on_the_results": {"notes": ["The plasma frequency is 4.48 eV along c, 4.04 along b and 3.59 along a, with a root mean square of 4.06. On their own k-mesh, these sums have 0.45 states per eV and atom at the Fermi level.", "The resistivity times λ is 16.5 × 10⁻¹⁶ Ω m² along c, 19.6 along b and 27.1 along a, with a harmonic mean of 20.2."]}, "run_times": {"this_property": ["r²SCAN single point with band energies, 8 runs (10 atoms, 243 k-points): from 12 s (bands at 79 k-points) to 39 s (bands at 320 k-points) on 16 vCPUs (AMD EPYC), summing to 3.0 min.", "BoltzTraP2, band interpolation and Boltzmann transport, 4 runs (10 atoms, 5 bands): from 5 s (417 irreducible k-points) to 9 s (1,023 irreducible k-points) on 4 vCPUs (AMD EPYC), summing to 26 s.", "Together these used 51 vCPU-minutes."]}}